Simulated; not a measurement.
{"material": "amorphous SiO₂/largely crystalline HfO₂ with an oxide layer of 50% La and 50% U", "family": "dipole layers between amorphous silica and largely crystalline hafnia", "design": {"dopant": "U", "codopant": "La", "share": 50}, "added_cations_1e14_per_cm2": {"La": 3.63, "U": 3.63}, "method": "Learned potentials made this structure. NEP89 quenched the two films, and PET-MAD relaxed them, and then, with every mass set to 25 u, melted the middle of the stack at 5000 K, held it at 3200 K for 4.5 ps, cooled it to 1400 K in 9 ps and then to 100 K, and relaxed it. r²SCAN at 500 eV (PAW, Γ point, dipole correction) then relaxed it for up to 12 steps, towards 0.12 eV/Å. Atoms tagged 0 stayed where the potentials put them, and those tagged 2 moved as one body. The undoped stacks' and crystalline oxides' values were calculated beforehand in the DFT code, with the same PAW files. A threshold shift is the vacuum step of a blank, which is the same stack with a layer of HfO₂, less this stack's.", "check_against_measurements": "This method missed its check: for six elements, differences between mean shifts were 0.32 V off, where 0.25 was allowed and predicting no change gives 0.44. That supports a large change's direction, and not its size. The other quantities are unchecked. No measured shift was compared for U.", "limits": "There is no silicon channel, gate metal or fixed charge, and the layer was put at the interface by hand. The potentials have no explicit long-range electrostatics. PET-MAD's energies favour large dipoles more than r²SCAN's do, so it probably exaggerates differences between layers. The slab's free faces can set its gap. The melt's height is fixed by an assumed volume for each oxide, which the added thickness mostly repeats.", "note": "This is one small glass. Its step scatters from glass to glass by 0.6 to 1.2 V, depending on the layer, so only the mean of many is a prediction. A state's shares are as the DFT code divides it among the atoms, and another division would give other shares.", "zero_of_the_shifts": "The blank only adds HfO₂ to HfO₂, which should shift nothing, yet its vacuum step lies 0.26 ± 0.05 V from that of the stack with no layer, for an unknown cause. So the zero of these shifts is unsure by about that much, and those from the blank were mostly more negative than the measured ones.", "threshold_shift_of_all_cells_V": {"mean": -0.339, "standard_error": 0.064, "cells": 125, "mean_from_the_stack_with_no_layer": -0.081}, "r2SCAN": {"vacuum_step_hafnia_less_silica_eV": -1.146, "slab_gap_eV": 1.613, "highest_filled_state_shares": {"O": 0.96, "Si": 0.0, "Hf": 0.04, "U": 0.0, "La": 0.0}, "lowest_empty_state_shares": {"O": 0.08, "Si": 0.0, "Hf": 0.0, "U": 0.92, "La": 0.0}, "threshold_shift_V": -0.709, "largest_force_left_eV_per_angstrom": 0.181, "dopants": {"La": {"effective_coordination_number": 5.68, "oxygen_bond_angstrom": 2.452, "share_of_its_oxygens_on_Si": 0.14, "share_of_its_oxygens_on_Hf": 0.57}, "U": {"effective_coordination_number": 4.33, "oxygen_bond_angstrom": 2.006, "share_of_its_oxygens_on_Si": 0.0, "share_of_its_oxygens_on_Hf": 0.53}}, "Si_O_Si_bridges": 43, "oxygens_on_one_Si": 10, "O_O_bonds": 0}, "structure_from_the_learned_potentials": {"cell_angstrom": [10.5, 10.5, 30.0], "elements": "O O O O O O O O O O Si O O Si O Si O Si Si Si O O Si O Si Si O O O O O O O O O Si Si Si Si O O O O Si Si Si Si O O O O O O Si O Si Si Si O Si Si O O O Si O O O O O O O Hf O O Hf O O O Hf Hf O Hf O Hf Hf Hf Hf O Hf O O Hf O O O Hf Hf Hf O O O O O O O O O O O O Hf Hf O Hf Hf O O O Hf O O Hf O O O O O Hf O O O O O O Hf O O Hf O O O O Hf O O U O O O O O O O U La U U O O O La O O O O La O O La", "tags": "00000010100110011001011100111000000101111111001101010010101110101011111111121122221111221121212211222221111222121122121111112121212212212211222211111111111111111111111111", "positions_angstrom": [[5.554, 1.892, 6.097], [6.562, 4.452, 5.589], [10.26, 9.547, 7.534], [0.335, 1.472, 8.653], [4.855, 10.169, 7.462], [3.696, 0.195, 5.121], [0.079, 2.355, 13.782], [0.95, 10.071, 5.208], [8.104, 9.096, 11.546], [6.982, 8.707, 7.562], [5.445, 3.518, 6.391], [2.434, 6.003, 12.065], [4.239, 1.491, 11.69], [2.313, 3.588, 6.025], [0.058, 5.784, 7.8], [4.826, 6.652, 9.72], [1.539, 1.711, 11.745], [0.138, 5.9, 6.186], [1.889, 1.726, 8.257], [0.238, 5.824, 14.861], [4.656, 7.613, 8.367], [0.932, 7.263, 9.798], [9.425, 9.475, 12.448], [9.758, 3.066, 11.334], [2.177, 0.62, 5.581], [10.296, 10.442, 8.863], [7.732, 4.619, 12.127], [0.179, 8.538, 11.989], [0.218, 5.664, 16.489], [8.821, 9.131, 5.504], [3.919, 3.954, 5.933], [5.776, 3.847, 7.981], [0.394, 7.495, 5.836], [2.238, 0.575, 7.189], [6.264, 9.827, 5.321], [5.565, 0.75, 12.149], [7.304, 8.705, 5.949], [2.926, 2.124, 11.047], [0.246, 5.841, 9.407], [10.184, 0.457, 16.036], [8.74, 10.486, 9.411], [7.842, 3.721, 9.619], [4.914, 7.388, 11.179], [2.591, 5.06, 10.777], [7.601, 5.665, 6.031], [6.919, 4.729, 8.785], [7.511, 10.109, 10.402], [5.051, 9.71, 12.333], [7.612, 5.646, 7.654], [3.54, 5.721, 9.65], [9.173, 5.46, 5.585], [4.669, 5.119, 14.071], [2.057, 3.175, 7.572], [10.387, 9.056, 5.992], [0.863, 9.836, 9.876], [5.102, 0.3, 5.977], [8.7, 4.224, 10.926], [5.566, 8.991, 8.327], [1.252, 4.696, 9.949], [1.2, 8.535, 10.75], [0.002, 1.952, 12.232], [7.103, 7.134, 5.494], [1.795, 10.338, 14.585], [1.957, 2.213, 5.158], [4.062, 8.455, 12.065], [1.336, 4.87, 5.675], [6.16, 9.438, 9.757], [6.18, 5.785, 9.758], [3.23, 3.68, 11.266], [9.415, 5.584, 10.298], [2.886, 1.656, 9.507], [6.828, 0.89, 11.143], [10.103, 0.391, 20.759], [10.316, 6.954, 19.072], [5.138, 8.52, 16.539], [1.354, 7.166, 23.347], [8.368, 6.565, 20.95], [7.176, 0.486, 16.009], [8.353, 5.801, 24.823], [10.104, 4.501, 24.452], [4.856, 1.917, 23.35], [4.856, 5.798, 24.819], [10.354, 5.871, 20.791], [2.926, 6.218, 16.219], [3.004, 6.154, 13.983], [3.069, 8.164, 20.59], [6.602, 9.75, 24.449], [6.606, 4.505, 24.45], [10.09, 1.391, 18.912], [8.479, 7.949, 19.072], [6.602, 8.278, 23.057], [1.415, 7.028, 21.262], [1.353, 1.916, 23.351], [0.754, 8.486, 16.972], [1.352, 8.606, 24.872], [8.352, 0.548, 24.826], [6.352, 5.937, 20.657], [3.043, 0.829, 20.685], [10.102, 9.752, 24.45], [3.105, 3.027, 23.065], [10.104, 3.028, 23.064], [8.351, 8.607, 24.869], [4.857, 3.358, 24.876], [4.802, 7.13, 21.282], [4.311, 9.754, 20.342], [8.893, 9.301, 20.542], [6.611, 8.462, 14.281], [4.85, 0.548, 24.822], [10.104, 8.277, 23.06], [3.104, 8.279, 23.06], [2.94, 2.202, 19.196], [8.353, 7.166, 23.344], [1.26, 1.655, 15.165], [0.955, 7.23, 14.42], [4.853, 7.166, 23.345], [3.105, 4.501, 24.452], [5.977, 1.175, 13.636], [1.354, 5.797, 24.82], [8.228, 9.795, 18.141], [2.466, 4.187, 16.466], [6.729, 4.964, 18.435], [1.229, 1.714, 21.174], [1.026, 2.994, 19.058], [4.405, 3.877, 17.137], [8.355, 3.358, 24.876], [3.064, 7.442, 18.774], [10.101, 5.749, 22.864], [1.876, 4.763, 18.339], [8.354, 1.915, 23.351], [6.528, 3.909, 20.686], [1.353, 3.355, 24.879], [3.096, 0.5, 22.865], [9.491, 4.246, 18.365], [3.104, 5.75, 22.865], [10.099, 0.499, 22.866], [1.416, 6.837, 17.767], [4.853, 8.606, 24.873], [6.601, 0.5, 22.865], [0.405, 9.121, 15.167], [1.468, 4.777, 14.516], [1.351, 0.547, 24.824], [6.605, 5.75, 22.862], [6.606, 3.028, 23.062], [3.102, 9.753, 24.45], [4.517, 5.025, 19.686], [9.206, 5.61, 14.484], [8.539, 1.048, 17.267], [1.684, 9.731, 20.51], [2.725, 8.785, 11.227], [4.846, 1.781, 21.14], [6.824, 5.138, 15.724], [1.078, 2.726, 16.911], [9.728, 0.531, 12.103], [6.437, 1.793, 18.671], [5.501, 9.75, 15.041], [7.069, 6.145, 13.551], [5.281, 3.312, 19.251], [8.407, 4.953, 16.979], [8.449, 1.428, 21.219], [0.451, 4.105, 20.568], [8.233, 6.94, 17.269], [6.609, 0.058, 20.562], [9.256, 9.164, 14.0], [6.549, 7.552, 19.342], [8.269, 2.859, 16.415], [2.999, 2.715, 15.084], [5.08, 6.504, 17.497], [3.816, 7.976, 13.592], [4.492, 0.595, 15.776], [5.324, 2.97, 15.085]]}, "structure_after_r2SCAN": {"cell_angstrom": [10.5, 10.5, 30.0], "elements": "O O O O O O O O O O Si O O Si O Si O Si Si Si O O Si O Si Si O O O O O O O O O Si Si Si Si O O O O Si Si Si Si O O O O O O Si O Si Si Si O Si Si O O O Si O O O O O O O Hf O O Hf O O O Hf Hf O Hf O Hf Hf Hf Hf O Hf O O Hf O O O Hf Hf Hf O O O O O O O O O O O O Hf Hf O Hf Hf O O O Hf O O Hf O O O O O Hf O O O O O O Hf O O Hf O O O O Hf O O U O O O O O O O U La U U O O O La O O O O La O O La", "tags": "00000010100110011001011100111000000101111111001101010010101110101011111111121122221111221121212211222221111222121122121111112121212212212211222211111111111111111111111111", "positions_angstrom": [[5.554, 1.892, 6.097], [6.562, 4.452, 5.589], [10.26, 9.547, 7.534], [0.335, 1.472, 8.653], [4.855, 10.169, 7.462], [3.696, 0.195, 5.121], [0.038, 2.23, 13.867], [0.95, 10.071, 5.208], [8.111, 9.079, 11.552], [6.982, 8.707, 7.562], [5.445, 3.518, 6.391], [2.412, 5.901, 12.136], [4.204, 1.439, 11.75], [2.313, 3.588, 6.025], [0.058, 5.784, 7.8], [4.815, 6.652, 9.72], [1.528, 1.758, 11.781], [0.138, 5.9, 6.186], [1.889, 1.726, 8.257], [0.164, 5.699, 14.971], [4.656, 7.613, 8.367], [0.935, 7.235, 9.804], [9.426, 9.441, 12.466], [9.723, 3.058, 11.423], [2.177, 0.62, 5.581], [10.296, 10.442, 8.863], [7.706, 4.648, 12.113], [0.161, 8.483, 12.0], [0.148, 5.478, 16.599], [8.821, 9.131, 5.504], [3.919, 3.954, 5.933], [5.776, 3.847, 7.981], [0.394, 7.495, 5.836], [2.238, 0.575, 7.189], [6.264, 9.827, 5.321], [5.527, 0.688, 12.212], [7.304, 8.705, 5.949], [2.924, 2.102, 11.059], [0.255, 5.816, 9.408], [10.057, 0.29, 16.206], [8.736, 10.495, 9.425], [7.838, 3.718, 9.629], [4.908, 7.364, 11.195], [2.591, 5.028, 10.793], [7.601, 5.665, 6.031], [6.919, 4.729, 8.785], [7.512, 10.102, 10.424], [4.995, 9.652, 12.392], [7.612, 5.646, 7.654], [3.506, 5.757, 9.68], [9.173, 5.46, 5.585], [4.533, 4.982, 14.191], [2.057, 3.175, 7.572], [10.387, 9.056, 5.992], [0.85, 9.815, 9.884], [5.102, 0.3, 5.977], [8.696, 4.218, 10.938], [5.566, 8.991, 8.327], [1.255, 4.665, 9.959], [1.175, 8.51, 10.756], [-0.014, 1.923, 12.286], [7.103, 7.134, 5.494], [1.706, 10.19, 14.778], [1.957, 2.213, 5.158], [4.027, 8.383, 12.101], [1.336, 4.87, 5.675], [6.163, 9.44, 9.757], [6.164, 5.783, 9.747], [3.292, 3.653, 11.212], [9.428, 5.556, 10.301], [2.871, 1.622, 9.521], [6.801, 0.844, 11.222], [9.962, 0.249, 21.005], [10.194, 6.751, 19.282], [5.137, 8.166, 16.416], [1.208, 7.05, 23.603], [8.237, 6.462, 21.197], [7.151, 0.158, 16.152], [8.207, 5.685, 25.079], [9.958, 4.385, 24.708], [4.71, 1.801, 23.606], [4.71, 5.682, 25.075], [10.219, 5.748, 21.058], [2.819, 6.076, 16.392], [2.911, 6.061, 14.068], [2.91, 8.046, 20.808], [6.456, 9.634, 24.705], [6.46, 4.389, 24.706], [9.929, 1.183, 19.1], [8.374, 7.713, 19.243], [6.456, 8.162, 23.313], [1.281, 6.905, 21.507], [1.207, 1.8, 23.607], [0.558, 8.26, 17.102], [1.206, 8.49, 25.128], [8.206, 0.432, 25.082], [6.189, 5.84, 20.991], [2.887, 0.732, 20.914], [9.956, 9.636, 24.706], [2.959, 2.911, 23.322], [9.958, 2.912, 23.32], [8.205, 8.491, 25.125], [4.711, 3.242, 25.132], [4.648, 7.036, 21.535], [4.156, 9.648, 20.605], [8.716, 9.172, 20.678], [6.638, 8.361, 14.209], [4.704, 0.432, 25.078], [9.958, 8.161, 23.316], [2.958, 8.163, 23.316], [2.737, 2.027, 19.381], [8.207, 7.05, 23.601], [1.127, 1.502, 15.312], [0.872, 7.112, 14.533], [4.707, 7.05, 23.601], [2.959, 4.385, 24.708], [5.92, 1.078, 13.726], [1.208, 5.681, 25.076], [8.167, 9.518, 18.234], [2.314, 4.046, 16.609], [6.603, 4.313, 18.252], [1.067, 1.59, 21.422], [0.853, 2.858, 19.205], [4.227, 3.714, 17.289], [8.209, 3.242, 25.132], [2.915, 7.32, 18.988], [9.955, 5.633, 23.12], [1.734, 4.608, 18.493], [8.208, 1.799, 23.608], [6.555, 3.842, 20.798], [1.207, 3.239, 25.136], [2.95, 0.384, 23.121], [9.374, 3.952, 18.388], [2.958, 5.634, 23.122], [9.953, 0.383, 23.123], [1.302, 6.676, 17.95], [4.707, 8.49, 25.129], [6.455, 0.384, 23.122], [0.297, 8.983, 15.3], [1.396, 4.667, 14.601], [1.205, 0.431, 25.08], [6.459, 5.634, 23.118], [6.46, 2.912, 23.319], [2.956, 9.637, 24.706], [4.581, 4.949, 19.818], [9.12, 5.503, 14.602], [8.428, 0.816, 17.45], [1.526, 9.614, 20.756], [2.695, 8.729, 11.27], [4.718, 1.728, 21.316], [6.744, 4.862, 15.713], [0.936, 2.566, 17.06], [9.75, 0.49, 12.104], [6.375, 1.526, 18.884], [5.487, 9.562, 15.04], [6.93, 6.003, 13.635], [5.288, 3.147, 19.413], [8.345, 4.649, 16.966], [8.308, 1.277, 21.47], [0.222, 3.979, 20.699], [8.067, 6.59, 17.486], [6.473, -0.103, 20.83], [9.255, 9.136, 14.023], [6.442, 7.204, 19.492], [8.178, 2.543, 16.425], [2.859, 2.549, 15.249], [4.994, 6.258, 17.62], [3.8, 7.852, 13.62], [4.477, 0.339, 15.888], [5.168, 2.82, 15.22]]}, "run_times": ["melt and quench of 2 cells with the learned potential PET-MAD, 64 runs (170 atoms): 2,102 to 7,234 s each on 4 vCPUs (AMD EPYC, Intel Xeon).", "r²SCAN relaxation, 128 runs (170 atoms): 391 to 4,549 s each on 16 vCPUs (AMD EPYC, Intel Xeon).", "HSE06 single point, 4 runs (170 atoms): 601 to 2,364 s each on 16 vCPUs (AMD EPYC, Intel Xeon)."]}